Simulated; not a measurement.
{"formula": "Sr2IrGe2", "space_group": "C2/m", "property": "Bader charges", "method": {"name": "r²SCAN, with Bader's analysis of the density", "program": "our DFT code", "known_error": "In our tests on over 100 crystals, our DFT code's and VASP's mean charges of an element differed by 0.01 e in the median, and by about 0.3 e at most, in perchlorates, where our DFT code's match a calculation with all the electrons."}, "notes": ["Sites are numbered by element in the order of the structure's list, and are given only where an element's atoms differ by 0.05 e or more.", "A Bader charge is not an oxidation state: in a salt it's usually smaller, and in an alloy it also counts how the atoms share the space.", "Our own script averages the atoms' charges, and gives any maximum of the density on a bond between two like atoms of a non-metal or metalloid to those atoms.", "Electrons between the atoms, as in an electride, count as an atom's unless the density has a maximum there.", "The values leave out spin–orbit coupling."], "values": {"mean_charges_e": {"Sr": 1.33, "Ir": -1.35, "Ge": -0.66}, "charges_of_unlike_sites_e": {"Ge1": -0.19, "Ge2": -1.12}, "mean_basin_volumes_Å3": {"Sr": 20.2, "Ir": 28.3, "Ge": 27.9}}, "structure": {"cell": {"a": 11.689, "b": 4.448, "c": 10.921, "beta": 118.63}, "sites": [["Sr", "4i", 0.0034, 0, 0.1658], ["Sr", "4i", 0.1857, 0, 0.6059], ["Ir", "4i", 0.2843, 0, 0.1581], ["Ge", "4i", 0.3091, 0, 0.9341], ["Ge", "4i", 0.4973, 0, 0.6234]], "relaxed_in": "r²SCAN", "starting_structure": "a calculated one from the Alexandria database"}, "ground_state": {"method": "r²SCAN", "program": "our DFT code", "energy_above_hull_meV_per_atom": 49, "magnetic_order": "none"}, "run_times": {"this_property": ["Our DFT code, r²SCAN single point with Bader charges (10 atoms, 432 k-points): 15 s on 16 vCPUs (AMD EPYC)."]}}